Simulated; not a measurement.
{"formula": "Mn3O2F4", "space_group": "P-1", "property": "band gap", "method": {"name": "HSE06, without phonons or spin–orbit coupling", "program": "dft", "known_error": "In our tests on 44 magnetic insulators of 3d metals, HSE06 missed the measured gap, mostly an edge of absorption, by 0.7 eV on average, and was usually too wide."}, "notes": ["The least direct gap is taken within one spin.", "HSE06 can hold up moments and open a false gap in a compound that is really a metal, as many with one d electron or a mixed valence are.", "Coordinates of k are in the reciprocal axes of the conventional cell.", "The remaining notes are on the crystal's structure and ground state.", "r²SCAN+U can choose the wrong magnetic order, or give one to a crystal that really has none."], "caution": "The crystal's structure or ground state is in some doubt; see the notes after the results.", "values": {"band_gap_eV": 1.49, "gap_type": "indirect, but nearly direct", "valence_top_at": "zone-boundary point k = (0, 0.5, 0.5)", "conduction_bottom_at": "zone-boundary point k = (0.5, 0.5, 0.5)", "least_direct_gap_eV": 1.51, "least_direct_gap_at": "zone-boundary point k = (0.5, 0.5, 0.5)", "sizes_of_the_largest_moments_within_atomic_spheres_μB": {"Mn": 4.11}}, "structure": {"cell": {"a": 4.687, "b": 5.695, "c": 7.869, "alpha": 87.23, "beta": 87.94, "gamma": 89.42}, "sites": [["Mn", "1a", 0, 0, 0], ["Mn", "1e", 0.5, 0.5, 0], ["Mn", "2i", 0.0303, 0.6668, 0.3184], ["Mn", "2i", 0.4515, 0.1663, 0.3243], ["O", "2i", 0.1814, 0.9443, 0.2126], ["O", "2i", 0.2945, 0.4665, 0.2127], ["F", "2i", 0.1913, 0.6148, 0.575], ["F", "2i", 0.2372, 0.2908, 0.9029], ["F", "2i", 0.2742, 0.7915, 0.8947], ["F", "2i", 0.2871, 0.1325, 0.5751]], "relaxed_in": "r²SCAN+U (U = 1.7 eV on Mn)", "starting_structure": "a calculated one from the Materials Project"}, "ground_state": {"method": "r²SCAN+U", "program": "dft", "energy_above_hull_meV_per_atom": 46, "band_gap_eV": 0.51, "magnetic_order": "ferromagnetic", "kind_of_order_is_decided_in_this_method": false}, "notes_on_the_results": {"notes": ["Both edges belong to the majority spin.", "The remaining notes are on the crystal's structure and ground state.", "Another structure of this formula, one from the Materials Project in space group P4_2/mnm, lies 15 meV per atom below the crystal.", "The magnetic order is undecided, since the lowest states are too close to rank with confidence."]}, "run_times": {"this_property": ["HSE06 single point with band energies (18 atoms, 40 k-points, bands at 7 k-points, spin-polarised): 96 s on 16 vCPUs (Intel Xeon)."]}}